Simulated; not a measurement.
{"formula": "KLuTe2", "space_group": "R-3m", "property": "effective masses", "method": {"name": "r²SCAN+rVV10 without spin–orbit coupling or phonons, as the bare bands' conductivity masses, averaged over each edge's carriers at 300 K", "program": "The DFT code and BoltzTraP2 26.3.1", "known_error": "In our tests against HSE06 with spin–orbit coupling, r²SCAN's mean masses were 8% off for the electrons of 12 semiconductors and 13% off for the holes of nine, which were mostly too light."}, "notes": ["A carrier's mass is the harmonic mean over directions.", "The distance to the next band is the least at one k-point, among the states within 0.1 eV of the edge.", "Spin–orbit coupling on its heavy atoms can change the masses markedly.", "Spin–orbit coupling splits a degenerate valence top, and can make the holes' density-of-states mass lighter.", "Coordinates of k are in the reciprocal axes of the conventional cell.", "The remaining notes are on the crystal's structure and ground state.", "The gap in r²SCAN+rVV10 is typically 20 to 30% too narrow, by our tests.", "With spin–orbit coupling a gap in r²SCAN+rVV10 is usually too narrow, so it needn't be nearer the real one than the gap without."], "values": {"electron_mass_mₑ": 0.46, "electron_masses_by_direction_mₑ": {"in the ab plane": 0.38, "along c": 0.76}, "electron_density_of_states_mass_mₑ": 1.4, "effective_density_of_conduction_states_at_300_K_per_cm3": 4e+19, "conduction_bottom_at": "zone-boundary point k = (0, 0.5, 1)", "distance_to_the_next_conduction_band_eV": 1.66, "hole_mass_mₑ": 0.49, "hole_masses_by_direction_mₑ": {"in the ab plane": 0.35, "along c": 2.4}, "hole_density_of_states_mass_mₑ": 0.99, "effective_density_of_valence_states_at_300_K_per_cm3": 2.5e+19, "valence_top_at": "Γ", "distance_to_the_next_valence_band_eV": 0.0}, "structure": {"cell": {"a": 4.386, "c": 24.275}, "sites": [["K", "3a", 0, 0, 0], ["Lu", "3b", 0, 0, 0.5], ["Te", "6c", 0, 0, 0.2359]], "relaxed_in": "r²SCAN+rVV10", "starting_structure": "a calculated one, made by putting other elements into a structure from the Materials Project or the Crystallography Open Database and relaxing it with the learned potential PET-OMat"}, "ground_state": {"method": "r²SCAN+rVV10", "program": "dft", "energy_above_hull_meV_per_atom": 0, "magnetic_order": "none"}, "notes_on_the_results": {"notes": ["Two bands meet at the valence top, to within 5 meV."]}, "run_times": {"this_property": ["r²SCAN+rVV10 single point with band energies, 4 runs (4 atoms, 81 k-points): from 4 s (bands at 50 k-points) to 22 s (bands at 252 k-points) on 4 vCPUs (AMD EPYC), summing to 48 s.", "r²SCAN+rVV10 single point with band energies, 2 runs (4 atoms, 81 k-points, bands at 320 k-points): 9 to 12 s each on 16 vCPUs.", "BoltzTraP2, band interpolation and Boltzmann transport (4 atoms, 4 bands, 700 irreducible k-points): 24 s on 4 vCPUs (AMD EPYC).", "Together these used 10 vCPU-minutes."]}}